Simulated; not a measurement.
{"formula": "Pb6LaO7Cl", "space_group": "C2/m", "property": "band gap under pressure", "method": {"name": "r²SCAN+rVV10, from cells of slightly less and more volume with the shape and atoms relaxed, at 0 K", "program": "dft", "known_error": "In our tests of r²SCAN on nine mostly stiff crystals without moments, the gap's dE/d ln V was on average 1.0 eV from the measured one and its dE/dP 7 meV per GPa, though a soft crystal's error per GPa can be many times that."}, "notes": ["Its molecules, chains or layers are only weakly bound to one another, so the modulus, and any slope per GPa, is rough.", "The slopes leave out spin–orbit coupling, which can change them.", "The remaining notes are on the crystal's structure and ground state.", "The gap in r²SCAN+rVV10 is typically 20 to 30% too narrow, by our tests."], "caution": "Some of these results are doubtful; see the notes after them.", "values": {"gap_slope_with_pressure_meV_per_GPa": -42.0, "gap_slope_with_log_volume_eV": 1.14, "least_direct_gap_slope_with_log_volume_eV": 0.75, "hydrostatic_bulk_modulus_GPa": 27.2}, "structure": {"cell": {"a": 18.389, "b": 8.098, "c": 9.378, "beta": 118.43}, "sites": [["Pb", "4i", 0.0487, 0, 0.8219], ["Pb", "4i", 0.2013, 0, 0.2811], ["Pb", "4i", 0.3443, 0, 0.78], ["Pb", "4i", 0.4426, 0, 0.2402], ["Pb", "8j", 0.1275, 0.236, 0.5466], ["La", "4e", 0.25, 0.25, 0], ["O", "4i", 0.1774, 0, 0.0314], ["O", "4i", 0.3326, 0, 0.0062], ["O", "4i", 0.3479, 0, 0.3746], ["O", "8j", 0.1048, 0.2206, 0.7538], ["O", "8j", 0.2427, 0.2821, 0.27], ["Cl", "4g", 0, 0.274, 0]], "relaxed_in": "r²SCAN+rVV10", "starting_structure": "a measured one from the Crystallography Open Database"}, "ground_state": {"method": "r²SCAN+rVV10", "program": "dft", "energy_above_hull_meV_per_atom": 3, "band_gap_eV": 2.44, "band_gap_with_spin_orbit_eV": 2.34, "magnetic_order": "none"}, "notes_on_the_results": {"notes": ["With 2% less and more volume (steps of 0.02 in ln V), and the shape and atoms relaxed, the pressure changes by +0.60 and −0.49 GPa, which is a bulk modulus of 27.2 GPa. Each 1% of volume changes a by 0.34%, b by 0.07% and c by 0.56%, and the angles too.", "The r²SCAN+rVV10 gap changes by −23 meV when squeezed and by +22 meV when stretched, so dE/d ln V is 1.14 eV and dE/dP is −42.0 meV per GPa.", "The least direct gap changes by −15 meV when squeezed and by +15 meV when stretched, so its dE/d ln V is 0.75 eV and its dE/dP is −27.8 meV per GPa.", "A slope of under 1 eV in the volume is within the method's error, so even its sign is unsure."]}, "run_times": {"this_property": ["r²SCAN+rVV10 relaxation in a fixed cell, 7 runs (30 atoms, 72 k-points): from 30 s (1 step) to 2.6 min (6 steps) on 16 vCPUs, summing to 9.1 min.", "r²SCAN+rVV10 single point with band energies, 3 runs (30 atoms, 16 k-points, bands at 29 k-points): 10 to 24 s each on 16 vCPUs, summing to 55 s.", "Together these used 2.7 vCPU-hours."]}}